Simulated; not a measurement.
{"formula": "Ba2Cu6As3", "space_group": "P-62m", "property": "optical response and colour of a metal", "method": {"name": "r²SCAN", "program": "dft", "known_error": "In our tests on 21 metals, its reflectance near 633 nm missed the measured one by 4 percentage points in the median, but by 19 to 28 in copper, TiN and AuAl₂, and in an earlier test by 38 in VN."}, "notes": ["The spectrum is that of independent particles, without local fields or spin–orbit coupling. The free electrons' damping isn't calculated, but taken as 0.1 eV. The transitions between bands are smeared by 0.1 eV, and their lifetimes, which would smooth peaks and dips, are left out.", "A reflectance is a flat surface's at normal incidence, and the colour is that of its mirror reflection in daylight. They and ε are means over polarisations. The film is free-standing and has that mean ε, and the sunlight is AM1.5G. The sphere is far smaller than the wavelength, and a value for a range is a mean over photon energy. The dip is the lowest clear local minimum from 390 to 750 nm, and its place is only rough.", "The lowest plasmon is taken as the first energy at which ε₁ rises through zero with an ε₂ under 2, or under 5 if that zero is sharp. The strongest peak of energy loss can lie far higher. Over 8 eV ε₁ often grazes zero, so the plasmon can be many eV wide, and another zero could have counted. Its energy hasn't been tested against measurement."], "caution": "Some of these results are doubtful; see the notes after them.", "structure": {"cell": {"a": 8.002, "c": 4.229}, "sites": [["Ba", "2c", "1/3", "2/3", 0], ["Cu", "3f", 0.1826, 0, 0], ["Cu", "3g", 0.8105, 0, 0.5], ["As", "3g", 0.3422, 0, 0.5]], "relaxed_in": "r²SCAN", "starting_structure": "a calculated one from the Alexandria database"}, "values": {"unscreened_plasma_energy_of_free_electrons_eV": 2.19, "least_unscreened_plasma_energy_over_polarisations_eV": 1.03, "polarisation_of_plasmon_and_onset": "along c", "lowest_plasmon_eV": 12.03, "interband_onset_eV": null, "reflectance_percent": {"450 nm": 45, "550 nm": 37, "633 nm": 45, "650 nm": 45}, "permittivity_at_633_nm": {"ε1": 7.9, "ε2": 15}, "dip_in_reflectance": {"wavelength_nm": 540, "reflectance_percent": 37}, "interband_ε2": {"0.5 eV": 4.1, "0.75 eV": 4.1, "1 eV": 9.9, "1.25 eV": 7.7, "1.5 eV": 10, "2 eV": 15, "3 eV": 7.8, "5 eV": 5.6}, "colour_CIELAB": {"L*": 70, "a*": 6, "b*": -4, "C*": 7}, "sunlight_absorbed_by_an_opaque_piece_percent": 59, "daylight_through_a_10_nm_film_percent": 34, "width_of_hyperbolic_range_eV": 0.31, "absorption_of_a_small_sphere_in_water_um2_per_um3": {"400 to 700 nm": 16, "700 to 1350 nm": 4.1}, "mean_interband_ε2_from_800_to_2500_nm": 7.1}, "ground_state": {"method": "r²SCAN", "program": "dft", "energy_above_hull_meV_per_atom": 48, "magnetic_order": "none"}, "notes_on_the_results": {"notes": ["The free electrons' plasma energy is 2.19 eV (1.0 across c and 3.5 along c). The plasmon is given for light polarised along c, where the crystal conducts best. That polarisation's ε₁ first rises through zero at 0.73 eV, but with an ε₂ of 9.2 that is too damped to count as a plasmon. The lowest zero that is sharp, or has little loss, is the plasmon at 12.03 eV.", "Up to 8 eV, the mean ε₂ of the transitions between bands has local peaks of 15 at 1.9 eV, 15 at 2.6 eV, 9.5 at 3.8 eV and 6.7 at 5.6 eV. For light polarised along c, the ε₂ of the transitions between bands is already over 1 at 0.3 eV, the lowest energy that is looked at, so no onset is given. A clear window, in which it stays under 1 just above the plasmon, is looked for only where the plasmon lies under 5 eV.", "Between 0.5 and 5 eV, a small sphere of it in water absorbs with its most prominent peak at 4.72 eV, where its cross-section for each volume is 60 μm² per μm³ and ε is 0.23 + 5.7i for the polarisation that absorbs most. The sphere's plasmon needs ε₁ near −3.5 and a small ε₂.", "From 0.32 eV to 0.63 eV the crystal is hyperbolic: ε₁ is negative for one polarisation and positive for another, and in both larger in size than ε₂. The loss matters least at 0.52 eV, where ε is 11 + 4.9i across c and −25 + 11i along c. Its lower end is set by the positive ε₁, and just beyond it ε is 7.4 + 7.7i across c. Its upper end is set by the negative ε₁, and just beyond it ε is −7.9 + 8.2i along c.", "r²SCAN puts the filled d bands of Cu too high, so any transitions from them begin too low, in a true metal by some tenths of an eV. Its free electrons move almost only along one direction. Such a metal often opens a gap by a Peierls distortion, which needs a larger cell or less symmetry than the relaxation allows."]}, "run_times": {"this_property": ["r²SCAN single point with independent-particle optics (11 atoms, 360 k-points, 168 bands, k·p interpolation between the k-points): 2.8 min on 4 vCPUs (AMD EPYC)."]}}